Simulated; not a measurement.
{"step": "Al(N(CH3)2)3* + RuCl4* → Al(N(CH3)2)3Cl* + RuCl3*", "face": "RuAl(100)", "about": "Part of a network of reactions for the thermal atomic layer deposition of RuAl on itself. The slab was cut from the crystal at rev-vdW-DF2's lattice (a = 2.993 Å), and is 8.8 Å thick, with its lowest 57% of atoms held and Al outermost. In rev-vdW-DF2 it had the lowest surface energy of 8 endings of 5 low-index faces that aren't polar, each in its smallest cell, at chemical potentials midway between those of the film's equilibria with its two neighbouring solids. In rev-vdW-DF2's tests of this slab with Cl, CO and an adatom, a finer k-mesh than the energies' moved an energy of adsorption by up to 0.02 eV (0.9%), a wider cell (where the site was the same) by 0.02 eV (0.9%), and more held layers by 0.02 eV (1.2%), where the percentages are of those energies' mean size.", "method": "Plane-wave PAW DFT in our DFT code. rev-vdW-DF2 made the structures and vibrations, from starts that learned potentials proposed, and r²SCAN+rVV10, optB88-vdW and RPBE are single points on those structures. optB88-vdW is close kin to rev-vdW-DF2, so their agreement shows little, and RPBE has no dispersion, so it binds large fragments too weakly. A star marks what is adsorbed. Each fragment is alone in its cell on a clean face, where a film that grows is crowded and rough. Energies are electronic, with no zero-point energy unless they say so. The slab is Al72Ru54, with its lowest 72 atoms held, in a cell of 1.61 nm² by 27.5 Å, with a dipole correction. Its k-mesh is 2×2 shifted for structures and 3×3 for energies, which are extrapolated from a Gaussian smearing of 0.2 eV. Each energy had a search for lower electronic states. rev-vdW-DF2's also tested for a magnet, and the other methods have spin only where it found one. Wavenumbers are with the slab held still, so by the reduced mass the stretch of a bond to one of its atoms is too low, by up to about half where that atom is much the lighter. Reactants and products are each at their lowest found, and apart, from runs that aren't among those timed here. For a metal complex that any cycle doses, a whole silane, H2, O2, O3 and N2O, that is only among the forms in which it lands from the gas. Atoms count as bonded within 1.22 times the sum of their covalent radii plus 0.1 Å, and hollows of different stacking aren't told apart.", "search": "The learned potential PET-MAD began 36 scans and 80 guesses with the bonds half made, and refined the lowest, which it also tried at 24 other places. Another learned potential climbed from 32 copies of the lowest tops. DFT tried 2 of the lowest paths, and a lower one may exist. Moves between sites and conformers are taken to be faster than the step. One calculator jumped between all these structures, which is the likely cause of any warning on its trajectory's energy.", "known_errors": ["Against 15 barriers of small molecules on Ru, Rh, Ir and NiAl, derived from measurements (three are those of functionals that match molecular beams, one of them RPBE), the mean absolute error was 0.41 eV (46% of the mean size) in rev-vdW-DF2, 0.50 (55%) in r²SCAN+rVV10, 0.35 (39%) in optB88-vdW and 0.16 (18%) in RPBE. On average rev-vdW-DF2 put the 7 from the gas 0.56 eV (77%) too low, the 5 splittings on the surface 0.29 eV (31%) too low and the 3 recombinations 0.28 eV (22%) too high. In rev-vdW-DF2, 29 differences between them of over 0.2 eV (0.87 on average) were 58% off, and 86% had the right sign. So rev-vdW-DF2 missed our pass mark (0.2 eV and 25%, with differences under 50% off and 85% right in sign). RPBE met it. Trends between faces are barely tested. No measured case had a halogen, a precursor or a large ligand, or was on Mo or a silicide.", "In all 26 whole reactions that were checked against tabulated enthalpies (of metal halides, carbonyls and RuO₄), all four methods put the way from the gaseous precursor to the film too far uphill, by a mean 1.6 to 1.9 eV a molecule (47% to 57% of the mean size). Their spread doesn't show this error, and how it's shared among the steps is unknown.", "A random 162 steps were searched again on PET-MAD alone, about three times as hard and from another seed. In rev-vdW-DF2 its top was over 0.1 eV lower (about 14% of a typical barrier) in 24, and that much higher in 11. Only 10 of the lower ones were converged saddles that lead to the products, and those were at most 0.5 eV lower.", "As a test of the program alone, VASP made r²SCAN+rVV10 single points on the same structures for 1099 steps of smaller fragments without spin. Its barriers differed from our DFT code's by a mean 0.004 eV (0.6% of their mean size), and by at most 0.03."], "outcome": "On the lowest proposed path DFT couldn't converge this step's saddle, so the barrier is only an estimate, which may be too high or too low. The top is no stationary point: DFT relaxed it with its reacting coordinates held where PET-MAD's path was highest, and with springs on any other bond within the adsorbate that was about to part. ", "reaction_energy_eV": {"rev-vdW-DF2": -0.36, "r²SCAN+rVV10": -0.21, "optB88-vdW": -0.41, "RPBE": -0.26, "range": "0.20 eV, 65% of their mean size (0.20 eV without RPBE)", "signs": "agree"}, "in_rev-vdW-DF2": {"apart": {"Al(N(CH3)2)3*": "Al to 4 Al and 1 Ru; N to 1 Al (×2)", "RuCl4*": "Ru to 4 Al; Cl to 1 Al (×4)", "Al(N(CH3)2)3Cl*": "Al to 1 Al; N to 1 Al (×3)", "RuCl3*": "Ru to 4 Al and 1 Ru; Cl to 1 Al (×3)"}, "at_the_top": {"bonds_to_the_slab_Å": {"Al1–Al(s)": [2.81, 2.86, 3.14], "Al1–Ru(s)": [2.98], "N6–Al(s)": [1.95], "N24–Al(s)": [2.03], "Ru29–Al(s)": [2.47, 2.61, 2.64, 2.67], "Ru29–Ru(s)": [3.05], "Cl30–Al(s)": [2.29], "Cl31–Al(s)": [2.3], "Cl32–Al(s)": [2.31], "Cl33–Al(s)": [2.22]}, "own_bonds_Å": {"Al1–N6": 2.11, "C2–N6": 1.48, "N6–C7": 1.48, "Al1–N15": 1.83, "C11–N15": 1.45, "N15–C16": 1.45, "Al1–N24": 2.01, "C20–N24": 1.49, "N24–C25": 1.48, "Ru29–Cl30": 2.7, "Ru29–Cl31": 2.41, "Ru29–Cl32": 2.41}, "bader_charge_e": -4.38, "bader_charges_e": {"Al1": 2.04, "C2": 0.3, "N6": -1.47, "C7": 0.31, "C11": 0.36, "N15": -1.36, "C16": 0.36, "C20": 0.28, "N24": -1.49, "C25": 0.29, "Ru29": -0.74, "Cl30": -0.78, "Cl31": -0.73, "Cl32": -0.73, "Cl33": -0.86}, "work_function_eV": {"clean": 3.39, "with_it": 4.09}, "d_band_centre_of_the_bonded_atoms_when_clean_eV": -1.23, "largest_move_of_a_slab_atom_Å": 0.43, "wavenumbers_cm-1": "36 45 52 57 59 74 74 84 98 101 102 123 130 146 158 163 167 176 184 193 193 206 215 222 226 234 235 241 250 256 257 275 285 287 309 344 350 360 365 402 442 490 511 542 597 884 892 959 1006 1010 1049 1050 1064 1070 1076 1089 1115 1119 1128 1155 1186 1195 1238 1369 1376 1387 1389 1398 1404 1406 1416 1417 1418 1422 1430 1431 1440 1444 1453 1462 1468 2797 2817 2826 2861 2866 2873 2874 2887 2893 2939 2944 2952 2961 2966 2969 3008 3058 3079"}}, "notes": ["Whatever has over nine atoms other than H is in a wider cell than the rest. Each energy is taken against its own cell's clean slab.", "Another path has a saddle in rev-vdW-DF2, at +0.94 eV from this top."], "doubts": ["Some of these results are doubtful; see the notes after them."], "notes_on_the_results": {"doubts": ["RuCl3* is 0.34 eV higher in rev-vdW-DF2 in the lowest pose found with no bond past the usual limit.", "The minimum just before the top, with the reactants side by side, lies 0.31 eV below them apart, so the barrier from there is that much higher."]}, "run_times": ["a search for a fragment's poses with the learned potential PET-MAD (154 atoms): 1,726 s on 16 vCPUs (AMD EPYC).", "a search for a step's saddles with the learned potential PET-MAD (159 atoms): 6,773 s on 16 vCPUs (AMD EPYC).", "rev-vdW-DF2 search for a saddle and its ends in our DFT code, with the learned potential PET-MAD choosing the steps, 2 runs (159 atoms): 1,517 to 6,974 s each on 16 vCPUs (AMD EPYC).", "rev-vdW-DF2 relaxation of a slab in our DFT code (126 atoms): 84 s on 16 vCPUs (AMD EPYC).", "rev-vdW-DF2 single point on a slab in our DFT code, with a search for lower electronic states, 3 runs (126 to 159 atoms): 52 to 673 s each on 16 vCPUs (AMD EPYC, Intel Xeon).", "r²SCAN+rVV10 single point on a slab in our DFT code, with a search for lower electronic states, 2 runs (126 to 159 atoms): 300 to 325 s each on 16 vCPUs (AMD EPYC).", "optB88-vdW single point on a slab in our DFT code, with a search for lower electronic states, 2 runs (126 to 159 atoms): 91 to 127 s each on 16 vCPUs (AMD EPYC, Intel Xeon).", "RPBE single point on a slab in our DFT code, with a search for lower electronic states, 2 runs (126 to 159 atoms): 63 to 86 s each on 16 vCPUs (AMD EPYC, Intel Xeon).", "searches for saddles and their ends with a learned potential, and not DFT (159 atoms): 31 s on one shared H100.", "rev-vdW-DF2 force constants of an adsorbate by finite differences in our DFT code, 6 runs (159 atoms): 800 to 2,342 s each on 16 vCPUs (AMD EPYC, Intel Xeon)."]}